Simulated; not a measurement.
{"material": "amorphous Si₅₇H₃₀N₁₃ at 2.088 g/cm³", "nominal_atomic_percent": {"H": 30.0, "N": 13.0, "Si": 57.0}, "how_its_cells_were_made": "Learned potentials (NEPs) cooled 6 melts of about 129 atoms (starting temperature 2800 to 3100 K) at 6.2 to 26 K/ps, at the stated density. Of several coolings of each, the amorphous one of lowest energy was annealed by the learned potential PET-MAD. The amorphous ones were 6 from NEP89. VASP, in r²SCAN+rVV10 without spin, then relaxed each glass's atoms at 0 K. Springs hindered gas molecules from forming while it was hot. The density is an input. So fast a quench leaves far more dangling bonds than a real film has, and the composition may really crystallise or unmix.", "cell": "Number 4 of 6. One cell's values scatter about the glass's.", "atoms_in_the_cell": {"H": 39, "N": 17, "Si": 74}, "structure": {"method": "A learned potential's quench, last relaxed in r²SCAN+rVV10 by our DFT code.", "cubic_cell_side_angstrom": 12.328, "positions_angstrom": {"H": [[1.96, 7.28, 3.63], [1.42, 5.36, 1.8], [7.94, 7.63, 0.39], [3.43, 8.83, 5.06], [8.5, 4.65, 3.93], [0.83, 0.82, 11.57], [8.55, 11.78, 7.53], [4.54, 1.65, 9.23], [5.35, 11.51, 2.12], [1.44, 3.14, 12.05], [6.09, 4.61, 4.57], [3.67, 1.79, 3.85], [4.95, 10.72, 3.5], [11.53, 7.85, 2.44], [3.08, 9.11, 11.51], [10.8, 0.99, 5.79], [3.7, 4.22, 4.95], [2.62, 0.42, 9.7], [9.59, 10.54, 1.69], [5.68, 11.5, 12.0], [1.29, 2.56, 1.77], [5.2, 8.64, 4.41], [9.31, 9.99, 8.26], [5.49, 3.9, 2.04], [1.77, 2.88, 4.93], [2.46, 5.05, 6.49], [7.41, 10.16, 1.13], [6.69, 8.91, 5.72], [0.55, 9.19, 0.2], [4.17, 1.71, 10.75], [5.41, 2.44, 4.95], [1.12, 9.43, 3.38], [1.0, 7.17, 12.0], [9.27, 7.97, 3.38], [0.91, 4.13, 3.36], [3.54, 9.03, 2.11], [4.71, 6.11, 5.91], [6.77, 6.79, 4.59], [3.71, 0.27, 2.31]], "N": [[2.42, 5.37, 1.96], [7.98, 10.06, 3.68], [3.52, 6.51, 11.82], [7.4, 7.19, 10.22], [6.09, 5.71, 0.48], [4.45, 6.33, 3.51], [6.46, 8.03, 2.33], [7.34, 9.99, 10.59], [5.11, 9.0, 9.25], [5.35, 5.1, 10.16], [10.96, 10.13, 3.82], [5.32, 10.6, 2.56], [5.54, 8.33, 12.0], [4.64, 3.74, 2.59], [2.29, 2.51, 1.81], [3.94, 3.85, 12.31], [3.37, 8.15, 1.63]], "Si": [[3.87, 8.11, 12.32], [11.4, 1.68, 2.57], [3.01, 6.82, 2.69], [0.06, 10.53, 0.64], [11.62, 3.3, 7.68], [4.17, 8.0, 8.14], [7.3, 2.19, 8.57], [2.48, 1.59, 4.7], [7.81, 5.74, 6.78], [9.3, 9.6, 6.74], [4.73, 4.69, 4.01], [5.73, 7.44, 3.75], [3.09, 1.07, 1.23], [6.34, 1.38, 4.49], [4.17, 11.21, 6.91], [0.24, 10.45, 9.55], [10.56, 7.22, 3.38], [6.54, 7.39, 0.75], [10.86, 11.02, 11.21], [2.46, 11.11, 10.26], [8.75, 0.91, 7.36], [8.8, 4.19, 5.32], [5.03, 2.35, 8.01], [11.79, 3.82, 3.41], [6.2, 11.93, 6.02], [10.04, 0.9, 10.9], [0.72, 0.31, 3.77], [0.14, 10.48, 2.99], [5.51, 6.24, 7.15], [10.67, 1.35, 8.6], [0.97, 4.17, 11.1], [6.82, 2.23, 0.09], [6.39, 11.46, 10.67], [4.65, 10.71, 9.2], [8.22, 4.35, 8.6], [2.49, 5.08, 7.98], [11.94, 0.03, 5.82], [1.25, 3.41, 8.92], [9.47, 10.78, 3.16], [3.26, 3.92, 1.59], [7.47, 4.62, 0.03], [6.32, 8.56, 10.46], [0.52, 8.6, 6.31], [11.23, 10.19, 5.58], [9.15, 7.51, 10.63], [9.72, 5.86, 0.01], [7.49, 10.12, 5.37], [10.45, 2.38, 0.39], [2.13, 7.11, 9.03], [11.42, 6.8, 5.52], [7.68, 1.08, 10.61], [4.71, 5.28, 11.77], [9.56, 7.3, 6.86], [6.81, 9.74, 2.41], [8.49, 1.85, 5.26], [1.67, 12.09, 12.25], [7.06, 5.46, 10.2], [0.17, 8.29, 8.59], [11.15, 4.41, 5.6], [3.42, 1.07, 6.79], [10.32, 5.24, 2.25], [1.92, 6.31, 11.2], [2.93, 9.21, 6.41], [1.91, 1.23, 8.51], [9.06, 9.76, 10.42], [0.08, 12.26, 8.08], [4.69, 4.61, 8.58], [10.45, 4.61, 9.14], [10.59, 6.93, 8.91], [8.77, 3.56, 1.73], [4.53, 2.2, 12.1], [7.43, 1.7, 2.36], [9.37, 0.8, 3.34], [11.01, 4.24, 11.35]]}}, "density": {"method": "It's an input.", "g_per_cm3": 2.09}, "pressure": {"method": "The static pressure at that density, in r²SCAN+rVV10 by our DFT code.", "known_error": "It was within 1.5 GPa of VASP's in 19 films. It depends on the quench, and isn't a prediction of a deposited film's stress.", "gpa": 1.6}, "thermal_conductivity": {"method": "Calculated by the harmonic theory of Allen and Feldman, in r²SCAN+rVV10 without spin, by our plane-wave PAW DFT code. That relaxed the cell's atoms again at its volume, to 0.003 eV/Å, and found its force constants by perturbation theory, at 500 eV and the k-point (¼, ¼, ¼). They were interpolated to 4×4×4 wavevectors. The long-ranged forces of the Born charges are left out in this cell, where the filled and empty levels at that k-point, which may be a defect's, lie within 0.5 eV, and the levels there are smeared by 0.05 eV. A mode's diffusivity sums its couplings to the others by the heat flux, and we gave that sum's delta function a Gaussian's standard deviation of 1.2 meV, which is four spacings of the lower half of the modes. The modes have Bose–Einstein statistics, and the structure is frozen at every temperature. Anharmonicity, the long free paths of sound waves, any electrons' heat and a film's interfaces are left out.", "known_error": "It failed its check, and can read far too low. For 17 films of silicon nitride, silicon and carbon at room temperature, it gave a median 0.7 of the measured value, and 0.4 to 1.0 for eight in ten. It told them apart no better than one constant does. Hydrogenated silicon came out at a third of the measured value, and a bulk diamond-like carbon at under a tenth. Three carbon films read 0.8 to 1.5 at room temperature, and 0.4 to 0.9 at 100 K.", "at_300_k_w_per_m_k": 0.536, "along_x_y_and_z_at_300_k_w_per_m_k": [0.525, 0.569, 0.514], "by_temperature_w_per_m_k": {"100 K": 0.312, "150 K": 0.41, "200 K": 0.47, "250 K": 0.51, "300 K": 0.536, "400 K": 0.568, "500 K": 0.585, "600 K": 0.595}}, "run_times": ["r²SCAN+rVV10 relaxation, perturbation theory and Allen–Feldman sums in our DFT code (130 atoms): 2,183 s on 16 vCPUs (AMD EPYC)."]}